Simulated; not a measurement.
{"material": "amorphous Ca₀.₆Hf₀.₄O₁.₄ on 4H-SiC", "family": "amorphous insulators on GaN and silicon carbide", "design": {"channel": "4H-SiC", "host": "Ca", "guest": "Hf", "share": 0.4, "nitrogen": 0}, "what": "one periodic stack of amorphous Ca₀.₆Hf₀.₄O₁.₄ and 4H-SiC(0001), with two interfaces", "formula": "Ca24Hf16C120H24O68Si120", "method": "Quenched from the melt with the learned potential PET-MAD, and partly relaxed in r²SCAN with the channel's inner planes held. The barriers use this stack's line-up, HSE06 edges for the channel, and dielectric-dependent PBE0 edges for the vibrating glass. The channel is two mirrored halves, whose backs are capped with hydrogen and face each other across a gap.", "check_against_measurements": {"summary": "Barriers for holes were compared with 18 photoemission values from three groups, mostly of simple oxides on GaN. A change of insulator within one group's values was 0.63 eV off, against 1.03 eV for predicting no change, but among the metal oxides alone it was hardly better than predicting no change. Barriers for electrons failed the same check (1.6 eV off, no better than no change), and oxynitrides, the interface's own dipole and the other properties are unchecked.", "properties": {"barrier for holes": {"bar": "missed, with an error in a change of 0.63 eV, where 0.5 was allowed and predicting no change gives 1.03", "least_change_taken_as_resolved": "0.65 eV"}}, "failed": {"barrier for electrons": "an error in a change of 1.63 eV, against a bar of 0.50 and 1.60 for predicting no change"}}, "known_limit": "Against 12 measured cases on GaN and SiC, ten of this method's conduction edges were within about 0.8 eV, as often high as low. MgO's was about 3 eV too low, and that of an oxide of Al and Ti 1.5 eV too high. So a change in the barrier for electrons between insulators was no better than predicting none.", "caveats": ["By our own rule, a cell is partly crystallised if its cations' strongest Bragg peak is over half a perfect crystal's. Glassy ones have 0.15 to 0.4 of it, and some lie between.", "The hybrid's gaps of these glasses can miss those of real films by about 2 eV either way. Silica's is 9.9 eV against a measured 8.9 (Afanas'ev and Stesmans, 2000), and MgO's barriers on GaN are 2.3 eV for holes and 0.1 for electrons, against a measured 1.2 and 2.8 (Supardan and colleagues, 2019)."], "quench_ps": 13.8, "partly_crystallised": false, "strongest_bragg_peak_of_the_cations": 0.371, "barriers_ev": {"electrons": -0.441, "holes": 3.258}, "r2scan_gap_at_one_k_point_ev": 1.612, "largest_force_left_ev_angstrom": 0.47, "structure_from_learned_potential": {"lattice_angstrom": [[9.228, 5.328, 0.0], [-9.228, 5.328, 0.0], [0.0, 0.0, 47.083]], "sites_fractional": [["Si", 0.0017, 0.5055, 0.5815], ["Si", 0.1721, 0.8384, 0.5814], ["Si", 0.003, 0.0079, 0.5824], ["Si", 0.1714, 0.3388, 0.5815], ["Si", 0.3366, 0.6705, 0.5834], ["Si", 0.3357, 0.1718, 0.5828], ["Si", 0.5053, 0.5077, 0.5833], ["Si", 0.6695, 0.8371, 0.5819], ["Si", 0.5021, 0.0041, 0.5821], ["Si", 0.6712, 0.3374, 0.5841], ["Si", 0.8335, 0.6717, 0.5836], ["Si", 0.8382, 0.174, 0.5817], ["C", 0.1699, 0.67, 0.5688], ["C", 0.3366, 0.0053, 0.5684], ["C", 0.1698, 0.1707, 0.5684], ["C", 0.3389, 0.5058, 0.569], ["C", 0.5023, 0.8367, 0.5691], ["C", 0.5049, 0.3391, 0.5702], ["C", 0.6697, 0.6713, 0.5687], ["C", 0.835, 0.005, 0.5689], ["C", 0.6697, 0.1718, 0.5692], ["C", 0.8337, 0.5047, 0.5695], ["C", 0.0018, 0.8372, 0.5697], ["C", 0.0031, 0.339, 0.5683], ["Si", 0.1674, 0.667, 0.5287], ["Si", 0.3338, 0.001, 0.5286], ["Si", 0.1673, 0.1671, 0.5287], ["Si", 0.3347, 0.5012, 0.5289], ["Si", 0.5001, 0.8335, 0.5289], ["Si", 0.501, 0.3345, 0.5294], ["Si", 0.667, 0.6671, 0.5288], ["Si", 0.8334, 0.0008, 0.5287], ["Si", 0.667, 0.1678, 0.5289], ["Si", 0.8328, 0.5007, 0.529], ["Si", 0.9999, 0.8338, 0.5291], ["Si", 0.0004, 0.3342, 0.5285], ["C", 0.1667, 0.5, 0.5153], ["C", 0.3333, 0.8333, 0.5153], ["C", 0.1667, 1.0, 0.5153], ["C", 0.3333, 0.3333, 0.5153], ["C", 0.5, 0.6667, 0.5153], ["C", 0.5, 0.1667, 0.5153], ["C", 0.6667, 0.5, 0.5153], ["C", 0.8333, 0.8333, 0.5153], ["C", 0.6667, 1.0, 0.5153], ["C", 0.8333, 0.3333, 0.5153], ["C", 0.0, 0.6667, 0.5153], ["C", 0.0, 0.1667, 0.5153], ["Si", 0.1667, 0.5, 0.4751], ["Si", 0.3333, 0.8333, 0.4751], ["Si", 0.1667, 1.0, 0.4751], ["Si", 0.3333, 0.3333, 0.4751], ["Si", 0.5, 0.6667, 0.4751], ["Si", 0.5, 0.1667, 0.4751], ["Si", 0.6667, 0.5, 0.4751], ["Si", 0.8333, 0.8333, 0.4751], ["Si", 0.6667, 1.0, 0.4751], ["Si", 0.8333, 0.3333, 0.4751], ["Si", 0.0, 0.6667, 0.4751], ["Si", 0.0, 0.1667, 0.4751], ["C", 0.1667, 0.6667, 0.4617], ["C", 0.3333, 0.0, 0.4617], ["C", 0.1667, 0.1667, 0.4617], ["C", 0.3333, 0.5, 0.4617], ["C", 0.5, 0.8333, 0.4617], ["C", 0.5, 0.3333, 0.4617], ["C", 0.6667, 0.6667, 0.4617], ["C", 0.8333, 0.0, 0.4617], ["C", 0.6667, 0.1667, 0.4617], ["C", 0.8333, 0.5, 0.4617], ["C", 0.0, 0.8333, 0.4617], ["C", 0.0, 0.3333, 0.4617], ["Si", 0.1667, 0.6667, 0.4216], ["Si", 0.3333, 0.0, 0.4216], ["Si", 0.1667, 0.1667, 0.4216], ["Si", 0.3333, 0.5, 0.4216], ["Si", 0.5, 0.8333, 0.4216], ["Si", 0.5, 0.3333, 0.4216], ["Si", 0.6667, 0.6667, 0.4216], ["Si", 0.8333, 0.0, 0.4216], ["Si", 0.6667, 0.1667, 0.4216], ["Si", 0.8333, 0.5, 0.4216], ["Si", 0.0, 0.8333, 0.4216], ["Si", 0.0, 0.3333, 0.4216], ["C", 1.0, 0.5, 0.4084], ["C", 0.1667, 0.8333, 0.4084], ["C", 0.0, 0.0, 0.4084], ["C", 0.1667, 0.3333, 0.4084], ["C", 0.3333, 0.6667, 0.4084], ["C", 0.3333, 0.1667, 0.4084], ["C", 0.5, 0.5, 0.4084], ["C", 0.6667, 0.8333, 0.4084], ["C", 0.5, 1.0, 0.4084], ["C", 0.6667, 0.3333, 0.4084], ["C", 0.8333, 0.6667, 0.4084], ["C", 0.8333, 0.1667, 0.4084], ["Si", 1.0, 0.5, 0.3681], ["Si", 0.1667, 0.8333, 0.3681], ["Si", 0.0, 0.0, 0.3681], ["Si", 0.1667, 0.3333, 0.3681], ["Si", 0.3333, 0.6667, 0.3681], ["Si", 0.3333, 0.1667, 0.3681], ["Si", 0.5, 0.5, 0.3681], ["Si", 0.6667, 0.8333, 0.3681], ["Si", 0.5, 1.0, 0.3681], ["Si", 0.6667, 0.3333, 0.3681], ["Si", 0.8333, 0.6667, 0.3681], ["Si", 0.8333, 0.1667, 0.3681], ["C", 0.1667, 0.6667, 0.3547], ["C", 0.3333, 0.0, 0.3547], ["C", 0.1667, 0.1667, 0.3547], ["C", 0.3333, 0.5, 0.3547], ["C", 0.5, 0.8333, 0.3547], ["C", 0.5, 0.3333, 0.3547], ["C", 0.6667, 0.6667, 0.3547], ["C", 0.8333, 0.0, 0.3547], ["C", 0.6667, 0.1667, 0.3547], ["C", 0.8333, 0.5, 0.3547], ["C", 0.0, 0.8333, 0.3547], ["C", 0.0, 0.3333, 0.3547], ["H", 0.1667, 0.6667, 0.332], ["H", 0.3333, 0.0, 0.332], ["H", 0.1667, 0.1667, 0.332], ["H", 0.3333, 0.5, 0.332], ["H", 0.5, 0.8333, 0.332], ["H", 0.5, 0.3333, 0.332], ["H", 0.6667, 0.6667, 0.332], ["H", 0.8333, 0.0, 0.332], ["H", 0.6667, 0.1667, 0.332], ["H", 0.8333, 0.5, 0.332], ["H", 0.0, 0.8333, 0.332], ["H", 0.0, 0.3333, 0.332], ["Si", 0.9966, 0.5002, 0.0008], ["Si", 0.1626, 0.832, 0.0002], ["Si", 0.0039, 0.0015, 0.9988], ["Si", 0.1615, 0.3353, 0.0014], ["Si", 0.3264, 0.6652, 0.999], ["Si", 0.3326, 0.1763, 0.0014], ["Si", 0.4942, 0.5005, 0.0004], ["Si", 0.6669, 0.8337, 0.9999], ["Si", 0.496, 0.9982, 0.0002], ["Si", 0.6636, 0.3291, 0.9978], ["Si", 0.8296, 0.6661, 0.9992], ["Si", 0.832, 0.1653, 0.9989], ["C", 0.1629, 0.6662, 0.0138], ["C", 0.3309, 0.0032, 0.0127], ["C", 0.1642, 0.1694, 0.0141], ["C", 0.329, 0.5003, 0.0139], ["C", 0.4973, 0.8323, 0.0128], ["C", 0.5027, 0.337, 0.0134], ["C", 0.6635, 0.666, 0.0132], ["C", 0.8348, 0.0016, 0.0125], ["C", 0.6656, 0.165, 0.0124], ["C", 0.8284, 0.4977, 0.0126], ["C", 0.9967, 0.8326, 0.0133], ["C", 0.9942, 0.332, 0.0135], ["Si", 0.166, 0.6665, 0.0535], ["Si", 0.3329, 0.0005, 0.0532], ["Si", 0.166, 0.1669, 0.0538], ["Si", 0.3328, 0.5003, 0.0536], ["Si", 0.4995, 0.8329, 0.0531], ["Si", 0.5013, 0.3344, 0.0534], ["Si", 0.6662, 0.6665, 0.0532], ["Si", 0.8338, 0.0006, 0.053], ["Si", 0.6669, 0.1666, 0.053], ["Si", 0.832, 0.4995, 0.053], ["Si", 0.9991, 0.8331, 0.0532], ["Si", 0.9986, 0.3327, 0.0536], ["C", 0.1667, 0.5, 0.0667], ["C", 0.3333, 0.8333, 0.0667], ["C", 0.1667, 1.0, 0.0667], ["C", 0.3333, 0.3333, 0.0667], ["C", 0.5, 0.6667, 0.0667], ["C", 0.5, 0.1667, 0.0667], ["C", 0.6667, 0.5, 0.0667], ["C", 0.8333, 0.8333, 0.0667], ["C", 0.6667, 1.0, 0.0667], ["C", 0.8333, 0.3333, 0.0667], ["C", 0.0, 0.6667, 0.0667], ["C", 0.0, 0.1667, 0.0667], ["Si", 0.1667, 0.5, 0.107], ["Si", 0.3333, 0.8333, 0.107], ["Si", 0.1667, 1.0, 0.107], ["Si", 0.3333, 0.3333, 0.107], ["Si", 0.5, 0.6667, 0.107], ["Si", 0.5, 0.1667, 0.107], ["Si", 0.6667, 0.5, 0.107], ["Si", 0.8333, 0.8333, 0.107], ["Si", 0.6667, 1.0, 0.107], ["Si", 0.8333, 0.3333, 0.107], ["Si", 0.0, 0.6667, 0.107], ["Si", 0.0, 0.1667, 0.107], ["C", 0.1667, 0.6667, 0.1203], ["C", 0.3333, 0.0, 0.1203], ["C", 0.1667, 0.1667, 0.1203], ["C", 0.3333, 0.5, 0.1203], ["C", 0.5, 0.8333, 0.1203], ["C", 0.5, 0.3333, 0.1203], ["C", 0.6667, 0.6667, 0.1203], ["C", 0.8333, 0.0, 0.1203], ["C", 0.6667, 0.1667, 0.1203], ["C", 0.8333, 0.5, 0.1203], ["C", 0.0, 0.8333, 0.1203], ["C", 0.0, 0.3333, 0.1203], ["Si", 0.1667, 0.6667, 0.1604], ["Si", 0.3333, 0.0, 0.1604], ["Si", 0.1667, 0.1667, 0.1604], ["Si", 0.3333, 0.5, 0.1604], ["Si", 0.5, 0.8333, 0.1604], ["Si", 0.5, 0.3333, 0.1604], ["Si", 0.6667, 0.6667, 0.1604], ["Si", 0.8333, 0.0, 0.1604], ["Si", 0.6667, 0.1667, 0.1604], ["Si", 0.8333, 0.5, 0.1604], ["Si", 0.0, 0.8333, 0.1604], ["Si", 0.0, 0.3333, 0.1604], ["C", 1.0, 0.5, 0.1737], ["C", 0.1667, 0.8333, 0.1737], ["C", 0.0, 0.0, 0.1737], ["C", 0.1667, 0.3333, 0.1737], ["C", 0.3333, 0.6667, 0.1737], ["C", 0.3333, 0.1667, 0.1737], ["C", 0.5, 0.5, 0.1737], ["C", 0.6667, 0.8333, 0.1737], ["C", 0.5, 1.0, 0.1737], ["C", 0.6667, 0.3333, 0.1737], ["C", 0.8333, 0.6667, 0.1737], ["C", 0.8333, 0.1667, 0.1737], ["Si", 1.0, 0.5, 0.2139], ["Si", 0.1667, 0.8333, 0.2139], ["Si", 0.0, 0.0, 0.2139], ["Si", 0.1667, 0.3333, 0.2139], ["Si", 0.3333, 0.6667, 0.2139], ["Si", 0.3333, 0.1667, 0.2139], ["Si", 0.5, 0.5, 0.2139], ["Si", 0.6667, 0.8333, 0.2139], ["Si", 0.5, 1.0, 0.2139], ["Si", 0.6667, 0.3333, 0.2139], ["Si", 0.8333, 0.6667, 0.2139], ["Si", 0.8333, 0.1667, 0.2139], ["C", 0.1667, 0.6667, 0.2273], ["C", 0.3333, 0.0, 0.2273], ["C", 0.1667, 0.1667, 0.2273], ["C", 0.3333, 0.5, 0.2273], ["C", 0.5, 0.8333, 0.2273], ["C", 0.5, 0.3333, 0.2273], ["C", 0.6667, 0.6667, 0.2273], ["C", 0.8333, 0.0, 0.2273], ["C", 0.6667, 0.1667, 0.2273], ["C", 0.8333, 0.5, 0.2273], ["C", 0.0, 0.8333, 0.2273], ["C", 0.0, 0.3333, 0.2273], ["H", 0.1667, 0.6667, 0.25], ["H", 0.3333, 0.0, 0.25], ["H", 0.1667, 0.1667, 0.25], ["H", 0.3333, 0.5, 0.25], ["H", 0.5, 0.8333, 0.25], ["H", 0.5, 0.3333, 0.25], ["H", 0.6667, 0.6667, 0.25], ["H", 0.8333, 0.0, 0.25], ["H", 0.6667, 0.1667, 0.25], ["H", 0.8333, 0.5, 0.25], ["H", 0.0, 0.8333, 0.25], ["H", 0.0, 0.3333, 0.25], ["O", 0.6115, 0.8194, 0.6754], ["Ca", 0.1206, 0.0336, 0.7658], ["Ca", 0.2563, 0.4621, 0.8781], ["O", 0.6572, 0.3112, 0.9626], ["O", 0.9486, 0.5522, 0.8469], ["O", 0.6731, 0.8338, 0.617], ["O", 0.5077, 0.8589, 0.7261], ["O", 0.6987, 0.7626, 0.7332], ["Hf", 0.1651, 0.2149, 0.8249], ["Hf", 0.6404, 0.1151, 0.9344], ["O", 0.3106, 0.9112, 0.7603], ["O", 0.9932, 0.4928, 0.9658], ["O", 0.8244, 0.6785, 0.6188], ["Hf", 0.1298, 0.5791, 0.828], ["Hf", 0.134, 0.7149, 0.7636], ["Ca", 0.649, 0.4945, 0.938], ["O", 0.6295, 0.5089, 0.7881], ["Ca", 0.6597, 0.9972, 0.6437], ["O", 0.8065, 0.2779, 0.9114], ["O", 0.531, 0.2018, 0.6827], ["O", 0.1745, 0.3419, 0.6154], ["Ca", 0.8042, 0.9937, 0.8011], ["O", 0.319, 0.1926, 0.8003], ["O", 0.4447, 0.4842, 0.7331], ["Ca", 0.947, 0.6986, 0.7031], ["O", 0.4847, 0.0951, 0.9085], ["O", 0.6767, 0.8358, 0.9655], ["O", 0.4249, 0.4947, 0.9125], ["O", 0.1055, 0.535, 0.7847], ["O", 0.0202, 0.0088, 0.9646], ["Ca", 0.0216, 0.8611, 0.6417], ["O", 0.8229, 0.5918, 0.9038], ["Hf", 0.8562, 0.3494, 0.6445], ["O", 0.6295, 0.9441, 0.9138], ["O", 0.6857, 0.3381, 0.6199], ["O", 0.8513, 0.7927, 0.6734], ["Hf", 0.0493, 0.4422, 0.7029], ["Ca", 0.8517, 0.9734, 0.9366], ["O", 0.9849, 0.7696, 0.7526], ["O", 0.0409, 0.1642, 0.7894], ["O", 0.8342, 0.1681, 0.9618], ["O", 0.8251, 0.6585, 0.9646], ["Ca", 0.3216, 0.4947, 0.6471], ["Ca", 0.0051, 0.6695, 0.9377], ["O", 0.3157, 0.66, 0.9651], ["Ca", 0.3522, 0.0196, 0.6446], ["O", 0.0844, 0.2908, 0.7224], ["Ca", 0.4561, 0.9063, 0.8758], ["Ca", 0.3467, 0.016, 0.7118], ["O", 0.8661, 0.3258, 0.727], ["O", 0.7274, 0.5019, 0.732], ["O", 0.1176, 0.3012, 0.9135], ["Hf", 0.2792, 0.3323, 0.71], ["Hf", 0.5078, 0.6726, 0.7089], ["O", 0.5182, 0.5223, 0.6186], ["Ca", 0.4907, 0.7069, 0.9382], ["Ca", 0.3515, 0.9877, 0.8102], ["O", 0.1487, 0.3397, 0.9663], ["Ca", 0.3032, 0.0222, 0.9427], ["O", 0.5035, 0.0058, 0.6166], ["Ca", 0.9763, 0.2997, 0.7647], ["Ca", 0.9687, 0.799, 0.8313], ["O", 0.5389, 0.5481, 0.6755], ["Ca", 0.7695, 0.9986, 0.7096], ["Hf", 0.6802, 0.7023, 0.6482], ["O", 0.2742, 0.1665, 0.7318], ["O", 0.3336, 0.2046, 0.9671], ["Hf", 0.2931, 0.3298, 0.938], ["O", 0.9911, 0.5065, 0.6164], ["O", 0.8194, 0.179, 0.6727], ["O", 0.1268, 0.386, 0.8357], ["O", 0.3415, 0.1752, 0.6173], ["O", 0.2635, 0.2718, 0.6704], ["O", 0.7681, 0.0627, 0.7574], ["Ca", 0.4749, 0.3248, 0.7604], ["O", 0.3349, 0.6697, 0.6181], ["O", 0.2855, 0.1758, 0.9117], ["Hf", 0.9978, 0.3603, 0.9355], ["O", 0.6282, 0.3448, 0.8684], ["O", 0.4942, 0.0025, 0.9651], ["O", 0.8445, 0.1866, 0.617], ["O", 0.1386, 0.7709, 0.8082], ["Hf", 0.4157, 0.1999, 0.8794], ["Hf", 0.5584, 0.9979, 0.7587], ["O", 0.0415, 0.5172, 0.9064], ["O", 0.477, 0.4957, 0.9655], ["O", 0.1818, 0.8404, 0.616], ["O", 0.1831, 0.8602, 0.677], ["O", 0.1622, 0.8292, 0.9659], ["O", 0.0314, 0.0291, 0.8407], ["O", 0.2883, 0.5422, 0.6974], ["O", 0.0002, 0.0174, 0.6168], ["O", 0.3616, 0.0303, 0.8562], ["O", 0.3423, 0.3137, 0.8546], ["Ca", 0.1703, 0.6723, 0.6454], ["O", 0.2952, 0.6837, 0.8546], ["Hf", 0.7593, 0.6685, 0.7619], ["Hf", 0.6991, 0.3294, 0.711], ["Ca", 0.0403, 0.1903, 0.647], ["O", 0.5636, 0.1758, 0.7422], ["O", 0.8585, 0.4669, 0.6805], ["O", 0.0698, 0.4289, 0.661], ["Hf", 0.8461, 0.4515, 0.8833], ["Ca", 0.5456, 0.4053, 0.8279], ["Ca", 0.4989, 0.3411, 0.6484], ["O", 0.5577, 0.9786, 0.8006], ["O", 0.1014, 0.6231, 0.7247], ["O", 0.8355, 0.8083, 0.7953]]}, "structure_after_r2scan": {"lattice_angstrom": [[9.228, 5.328, 0.0], [-9.228, 5.328, 0.0], [0.0, 0.0, 47.083]], "sites_fractional": [["Si", 0.0009, 0.5023, 0.5809], ["Si", 0.1707, 0.8345, 0.581], ["Si", 0.0036, 0.0028, 0.5822], ["Si", 0.1678, 0.3336, 0.5815], ["Si", 0.337, 0.6655, 0.5835], ["Si", 0.3374, 0.1712, 0.5822], ["Si", 0.5053, 0.5031, 0.5826], ["Si", 0.6687, 0.835, 0.582], ["Si", 0.4994, 0.0003, 0.5823], ["Si", 0.6707, 0.3334, 0.582], ["Si", 0.833, 0.6685, 0.5829], ["Si", 0.8352, 0.1678, 0.5818], ["C", 0.1702, 0.6667, 0.5689], ["C", 0.3353, 0.0026, 0.5684], ["C", 0.1691, 0.1679, 0.5685], ["C", 0.337, 0.5004, 0.5692], ["C", 0.5013, 0.8338, 0.5694], ["C", 0.5054, 0.3369, 0.5692], ["C", 0.6689, 0.6692, 0.5688], ["C", 0.8354, 0.0015, 0.5692], ["C", 0.668, 0.1664, 0.5689], ["C", 0.8341, 0.5027, 0.5689], ["C", 0.0011, 0.8336, 0.5693], ["C", 0.0004, 0.3347, 0.5685], ["Si", 0.1676, 0.6664, 0.5287], ["Si", 0.3336, 0.0006, 0.5286], ["Si", 0.1671, 0.1666, 0.5286], ["Si", 0.3343, 0.5002, 0.5289], ["Si", 0.4999, 0.833, 0.529], ["Si", 0.501, 0.3341, 0.5288], ["Si", 0.6669, 0.6669, 0.5287], ["Si", 0.8335, 0.0003, 0.5287], ["Si", 0.6667, 0.1664, 0.5287], ["Si", 0.8331, 0.5007, 0.5287], ["Si", 0.9999, 0.8332, 0.5289], ["Si", 0.9998, 0.3333, 0.5285], ["C", 0.1667, 0.5, 0.5153], ["C", 0.3333, 0.8333, 0.5153], ["C", 0.1667, 1.0, 0.5153], ["C", 0.3333, 0.3333, 0.5153], ["C", 0.5, 0.6667, 0.5153], ["C", 0.5, 0.1667, 0.5153], ["C", 0.6667, 0.5, 0.5153], ["C", 0.8333, 0.8333, 0.5153], ["C", 0.6667, 1.0, 0.5153], ["C", 0.8333, 0.3333, 0.5153], ["C", 0.0, 0.6667, 0.5153], ["C", 0.0, 0.1667, 0.5153], ["Si", 0.1667, 0.5, 0.4751], ["Si", 0.3333, 0.8333, 0.4751], ["Si", 0.1667, 1.0, 0.4751], ["Si", 0.3333, 0.3333, 0.4751], ["Si", 0.5, 0.6667, 0.4751], ["Si", 0.5, 0.1667, 0.4751], ["Si", 0.6667, 0.5, 0.4751], ["Si", 0.8333, 0.8333, 0.4751], ["Si", 0.6667, 1.0, 0.4751], ["Si", 0.8333, 0.3333, 0.4751], ["Si", 0.0, 0.6667, 0.4751], ["Si", 0.0, 0.1667, 0.4751], ["C", 0.1667, 0.6667, 0.4617], ["C", 0.3333, 0.0, 0.4617], ["C", 0.1667, 0.1667, 0.4617], ["C", 0.3333, 0.5, 0.4617], ["C", 0.5, 0.8333, 0.4617], ["C", 0.5, 0.3333, 0.4617], ["C", 0.6667, 0.6667, 0.4617], ["C", 0.8333, 0.0, 0.4617], ["C", 0.6667, 0.1667, 0.4617], ["C", 0.8333, 0.5, 0.4617], ["C", 0.0, 0.8333, 0.4617], ["C", 0.0, 0.3333, 0.4617], ["Si", 0.1667, 0.6667, 0.4216], ["Si", 0.3333, 0.0, 0.4216], ["Si", 0.1667, 0.1667, 0.4216], ["Si", 0.3333, 0.5, 0.4216], ["Si", 0.5, 0.8333, 0.4216], ["Si", 0.5, 0.3333, 0.4216], ["Si", 0.6667, 0.6667, 0.4216], ["Si", 0.8333, 0.0, 0.4216], ["Si", 0.6667, 0.1667, 0.4216], ["Si", 0.8333, 0.5, 0.4216], ["Si", 0.0, 0.8333, 0.4216], ["Si", 0.0, 0.3333, 0.4216], ["C", 1.0, 0.5, 0.4084], ["C", 0.1667, 0.8333, 0.4084], ["C", 0.0, 0.0, 0.4084], ["C", 0.1667, 0.3333, 0.4084], ["C", 0.3333, 0.6667, 0.4084], ["C", 0.3333, 0.1667, 0.4084], ["C", 0.5, 0.5, 0.4084], ["C", 0.6667, 0.8333, 0.4084], ["C", 0.5, 1.0, 0.4084], ["C", 0.6667, 0.3333, 0.4084], ["C", 0.8333, 0.6667, 0.4084], ["C", 0.8333, 0.1667, 0.4084], ["Si", 1.0, 0.5, 0.3681], ["Si", 0.1667, 0.8333, 0.3681], ["Si", 0.0, 0.0, 0.3681], ["Si", 0.1667, 0.3333, 0.3681], ["Si", 0.3333, 0.6667, 0.3681], ["Si", 0.3333, 0.1667, 0.3681], ["Si", 0.5, 0.5, 0.3681], ["Si", 0.6667, 0.8333, 0.3681], ["Si", 0.5, 1.0, 0.3681], ["Si", 0.6667, 0.3333, 0.3681], ["Si", 0.8333, 0.6667, 0.3681], ["Si", 0.8333, 0.1667, 0.3681], ["C", 0.1667, 0.6667, 0.3547], ["C", 0.3333, 0.0, 0.3547], ["C", 0.1667, 0.1667, 0.3547], ["C", 0.3333, 0.5, 0.3547], ["C", 0.5, 0.8333, 0.3547], ["C", 0.5, 0.3333, 0.3547], ["C", 0.6667, 0.6667, 0.3547], ["C", 0.8333, 0.0, 0.3547], ["C", 0.6667, 0.1667, 0.3547], ["C", 0.8333, 0.5, 0.3547], ["C", 0.0, 0.8333, 0.3547], ["C", 0.0, 0.3333, 0.3547], ["H", 0.1667, 0.6667, 0.332], ["H", 0.3333, 0.0, 0.332], ["H", 0.1667, 0.1667, 0.332], ["H", 0.3333, 0.5, 0.332], ["H", 0.5, 0.8333, 0.332], ["H", 0.5, 0.3333, 0.332], ["H", 0.6667, 0.6667, 0.332], ["H", 0.8333, 0.0, 0.332], ["H", 0.6667, 0.1667, 0.332], ["H", 0.8333, 0.5, 0.332], ["H", 0.0, 0.8333, 0.332], ["H", 0.0, 0.3333, 0.332], ["Si", 0.9966, 0.4961, 0.0005], ["Si", 0.16, 0.829, 0.9995], ["Si", 0.0031, 0.0035, 0.9994], ["Si", 0.1639, 0.3343, 0.0016], ["Si", 0.3275, 0.6662, 0.999], ["Si", 0.3323, 0.1721, 0.002], ["Si", 0.4935, 0.4967, 0.0004], ["Si", 0.6644, 0.835, 0.0001], ["Si", 0.5005, 0.9988, 0.0008], ["Si", 0.6639, 0.3305, 0.9982], ["Si", 0.83, 0.6684, 0.998], ["Si", 0.8312, 0.1634, 0.9998], ["C", 0.1621, 0.6645, 0.0133], ["C", 0.331, 0.9997, 0.0121], ["C", 0.1652, 0.1687, 0.0144], ["C", 0.3302, 0.5007, 0.0136], ["C", 0.4968, 0.8318, 0.0134], ["C", 0.5012, 0.3347, 0.0138], ["C", 0.6631, 0.6659, 0.0122], ["C", 0.8333, 0.9997, 0.013], ["C", 0.6666, 0.1663, 0.0129], ["C", 0.8306, 0.5004, 0.0118], ["C", 0.9964, 0.833, 0.0127], ["C", 0.9957, 0.3302, 0.0136], ["Si", 0.1657, 0.6662, 0.0533], ["Si", 0.3328, 0.9996, 0.0531], ["Si", 0.1661, 0.1669, 0.0539], ["Si", 0.3329, 0.5003, 0.0535], ["Si", 0.4993, 0.8327, 0.0534], ["Si", 0.5008, 0.334, 0.0536], ["Si", 0.6663, 0.6664, 0.0529], ["Si", 0.8334, 0.0, 0.0532], ["Si", 0.667, 0.1668, 0.0532], ["Si", 0.8327, 0.5005, 0.0527], ["Si", 0.9989, 0.8327, 0.053], ["Si", 0.9989, 0.3324, 0.0537], ["C", 0.1667, 0.5, 0.0667], ["C", 0.3333, 0.8333, 0.0667], ["C", 0.1667, 1.0, 0.0667], ["C", 0.3333, 0.3333, 0.0667], ["C", 0.5, 0.6667, 0.0667], ["C", 0.5, 0.1667, 0.0667], ["C", 0.6667, 0.5, 0.0667], ["C", 0.8333, 0.8333, 0.0667], ["C", 0.6667, 1.0, 0.0667], ["C", 0.8333, 0.3333, 0.0667], ["C", 0.0, 0.6667, 0.0667], ["C", 0.0, 0.1667, 0.0667], ["Si", 0.1667, 0.5, 0.107], ["Si", 0.3333, 0.8333, 0.107], ["Si", 0.1667, 1.0, 0.107], ["Si", 0.3333, 0.3333, 0.107], ["Si", 0.5, 0.6667, 0.107], ["Si", 0.5, 0.1667, 0.107], ["Si", 0.6667, 0.5, 0.107], ["Si", 0.8333, 0.8333, 0.107], ["Si", 0.6667, 1.0, 0.107], ["Si", 0.8333, 0.3333, 0.107], ["Si", 0.0, 0.6667, 0.107], ["Si", 0.0, 0.1667, 0.107], ["C", 0.1667, 0.6667, 0.1203], ["C", 0.3333, 0.0, 0.1203], ["C", 0.1667, 0.1667, 0.1203], ["C", 0.3333, 0.5, 0.1203], ["C", 0.5, 0.8333, 0.1203], ["C", 0.5, 0.3333, 0.1203], ["C", 0.6667, 0.6667, 0.1203], ["C", 0.8333, 0.0, 0.1203], ["C", 0.6667, 0.1667, 0.1203], ["C", 0.8333, 0.5, 0.1203], ["C", 0.0, 0.8333, 0.1203], ["C", 0.0, 0.3333, 0.1203], ["Si", 0.1667, 0.6667, 0.1604], ["Si", 0.3333, 0.0, 0.1604], ["Si", 0.1667, 0.1667, 0.1604], ["Si", 0.3333, 0.5, 0.1604], ["Si", 0.5, 0.8333, 0.1604], ["Si", 0.5, 0.3333, 0.1604], ["Si", 0.6667, 0.6667, 0.1604], ["Si", 0.8333, 0.0, 0.1604], ["Si", 0.6667, 0.1667, 0.1604], ["Si", 0.8333, 0.5, 0.1604], ["Si", 0.0, 0.8333, 0.1604], ["Si", 0.0, 0.3333, 0.1604], ["C", 1.0, 0.5, 0.1737], ["C", 0.1667, 0.8333, 0.1737], ["C", 0.0, 0.0, 0.1737], ["C", 0.1667, 0.3333, 0.1737], ["C", 0.3333, 0.6667, 0.1737], ["C", 0.3333, 0.1667, 0.1737], ["C", 0.5, 0.5, 0.1737], ["C", 0.6667, 0.8333, 0.1737], ["C", 0.5, 1.0, 0.1737], ["C", 0.6667, 0.3333, 0.1737], ["C", 0.8333, 0.6667, 0.1737], ["C", 0.8333, 0.1667, 0.1737], ["Si", 1.0, 0.5, 0.2139], ["Si", 0.1667, 0.8333, 0.2139], ["Si", 0.0, 0.0, 0.2139], ["Si", 0.1667, 0.3333, 0.2139], ["Si", 0.3333, 0.6667, 0.2139], ["Si", 0.3333, 0.1667, 0.2139], ["Si", 0.5, 0.5, 0.2139], ["Si", 0.6667, 0.8333, 0.2139], ["Si", 0.5, 1.0, 0.2139], ["Si", 0.6667, 0.3333, 0.2139], ["Si", 0.8333, 0.6667, 0.2139], ["Si", 0.8333, 0.1667, 0.2139], ["C", 0.1667, 0.6667, 0.2273], ["C", 0.3333, 0.0, 0.2273], ["C", 0.1667, 0.1667, 0.2273], ["C", 0.3333, 0.5, 0.2273], ["C", 0.5, 0.8333, 0.2273], ["C", 0.5, 0.3333, 0.2273], ["C", 0.6667, 0.6667, 0.2273], ["C", 0.8333, 0.0, 0.2273], ["C", 0.6667, 0.1667, 0.2273], ["C", 0.8333, 0.5, 0.2273], ["C", 0.0, 0.8333, 0.2273], ["C", 0.0, 0.3333, 0.2273], ["H", 0.1667, 0.6667, 0.25], ["H", 0.3333, 0.0, 0.25], ["H", 0.1667, 0.1667, 0.25], ["H", 0.3333, 0.5, 0.25], ["H", 0.5, 0.8333, 0.25], ["H", 0.5, 0.3333, 0.25], ["H", 0.6667, 0.6667, 0.25], ["H", 0.8333, 0.0, 0.25], ["H", 0.6667, 0.1667, 0.25], ["H", 0.8333, 0.5, 0.25], ["H", 0.0, 0.8333, 0.25], ["H", 0.0, 0.3333, 0.25], ["O", 0.5936, 0.7851, 0.676], ["Ca", 0.1312, 0.971, 0.7656], ["Ca", 0.2653, 0.4032, 0.8752], ["O", 0.6588, 0.3222, 0.9637], ["O", 0.9457, 0.4864, 0.8466], ["O", 0.6714, 0.833, 0.6175], ["O", 0.5004, 0.7717, 0.7308], ["O", 0.7117, 0.6897, 0.7296], ["Hf", 0.1628, 0.1485, 0.823], ["Hf", 0.6508, 0.0516, 0.9336], ["O", 0.3096, 0.8564, 0.7608], ["O", 0.993, 0.4768, 0.9655], ["O", 0.8232, 0.6733, 0.6185], ["Hf", 0.1244, 0.5136, 0.8262], ["Hf", 0.1342, 0.6559, 0.7626], ["Ca", 0.6466, 0.4778, 0.9367], ["O", 0.6241, 0.4249, 0.7869], ["Ca", 0.6366, 0.9809, 0.6464], ["O", 0.8019, 0.2332, 0.9115], ["O", 0.5079, 0.1437, 0.681], ["O", 0.1617, 0.332, 0.6157], ["Ca", 0.8068, 0.9285, 0.7998], ["O", 0.3156, 0.1207, 0.7988], ["O", 0.4399, 0.4167, 0.7314], ["Ca", 0.8817, 0.6297, 0.7016], ["O", 0.4867, 0.037, 0.9086], ["O", 0.6666, 0.8458, 0.9651], ["O", 0.4271, 0.4665, 0.9118], ["O", 0.1051, 0.4734, 0.7821], ["O", 0.0154, 0.0161, 0.9651], ["Ca", 0.0165, 0.8447, 0.6427], ["O", 0.8232, 0.562, 0.9019], ["Hf", 0.8506, 0.3423, 0.6421], ["O", 0.6325, 0.8866, 0.9104], ["O", 0.6876, 0.3322, 0.6173], ["O", 0.8465, 0.7916, 0.6743], ["Hf", 0.0789, 0.418, 0.7043], ["Ca", 0.8483, 0.8877, 0.938], ["O", 0.9727, 0.6931, 0.7532], ["O", 0.0427, 0.1007, 0.7866], ["O", 0.832, 0.1604, 0.9632], ["O", 0.8253, 0.6721, 0.9622], ["Ca", 0.3245, 0.4695, 0.6456], ["Ca", 0.0054, 0.6461, 0.9376], ["O", 0.3212, 0.6659, 0.9648], ["Ca", 0.3367, 0.0169, 0.6441], ["O", 0.0814, 0.2341, 0.7199], ["Ca", 0.4536, 0.8472, 0.8761], ["Ca", 0.3362, 0.9435, 0.7101], ["O", 0.8919, 0.3188, 0.7257], ["O", 0.7118, 0.4245, 0.7309], ["O", 0.1209, 0.2783, 0.9135], ["Hf", 0.2715, 0.2635, 0.7086], ["Hf", 0.5063, 0.6075, 0.7091], ["O", 0.5208, 0.5148, 0.6182], ["Ca", 0.4838, 0.6724, 0.9393], ["Ca", 0.3499, 0.9163, 0.8105], ["O", 0.1564, 0.3355, 0.9661], ["Ca", 0.3267, 0.0104, 0.9449], ["O", 0.4961, 0.0007, 0.6169], ["Ca", 0.9689, 0.2325, 0.7615], ["Ca", 0.9537, 0.7235, 0.8305], ["O", 0.5549, 0.5252, 0.6736], ["Ca", 0.7783, 0.9133, 0.7086], ["Hf", 0.6761, 0.6926, 0.6462], ["O", 0.2679, 0.0982, 0.7297], ["O", 0.3308, 0.1886, 0.9674], ["Hf", 0.2917, 0.3052, 0.938], ["O", 0.9909, 0.5015, 0.6161], ["O", 0.7911, 0.1718, 0.6745], ["O", 0.1267, 0.322, 0.833], ["O", 0.3516, 0.1841, 0.6164], ["O", 0.2545, 0.2281, 0.6681], ["O", 0.7707, 0.9982, 0.7545], ["Ca", 0.4869, 0.2566, 0.7551], ["O", 0.3385, 0.6567, 0.6183], ["O", 0.3047, 0.155, 0.912], ["Hf", 0.9958, 0.3309, 0.9372], ["O", 0.6276, 0.2978, 0.8691], ["O", 0.5096, 0.0, 0.9656], ["O", 0.8365, 0.1721, 0.6178], ["O", 0.1324, 0.706, 0.8076], ["Hf", 0.4245, 0.1484, 0.8805], ["Hf", 0.5607, 0.9346, 0.7575], ["O", 0.0329, 0.4862, 0.908], ["O", 0.4767, 0.4848, 0.9653], ["O", 0.1761, 0.8319, 0.6156], ["O", 0.1768, 0.8326, 0.6748], ["O", 0.1528, 0.8224, 0.9649], ["O", 0.0237, 0.9596, 0.837], ["O", 0.2945, 0.4834, 0.6961], ["O", 0.0036, 0.0053, 0.6169], ["O", 0.3761, 0.9833, 0.8554], ["O", 0.338, 0.2465, 0.8528], ["Ca", 0.1737, 0.6629, 0.6441], ["O", 0.2919, 0.6229, 0.8517], ["Hf", 0.7517, 0.5892, 0.7617], ["Hf", 0.7012, 0.2585, 0.7047], ["Ca", 0.0316, 0.1723, 0.6458], ["O", 0.5694, 0.1036, 0.7369], ["O", 0.7829, 0.4241, 0.6739], ["O", 0.0554, 0.422, 0.6633], ["Hf", 0.8454, 0.4108, 0.8847], ["Ca", 0.5318, 0.3078, 0.8247], ["Ca", 0.5262, 0.3314, 0.6484], ["O", 0.5663, 0.9271, 0.7994], ["O", 0.1348, 0.6071, 0.7216], ["O", 0.8144, 0.7291, 0.7952]]}, "definitions": "The barrier for holes is the channel's valence edge less the insulator's, and that for electrons is the insulator's conduction edge less the channel's. By our own rule, the glass's valence edge passes over one filled level for every 20 anions, which in oxides usually puts it 0.2 to 0.7 eV under the highest, and with nitrogen can put it further. Its conduction edge passes over up to as many empty levels that are spread over fewer than ten atoms.", "run_times": ["r²SCAN and HSE06 on the channel's crystal (8 atoms): 8 s on 16 vCPUs (Intel Xeon).", "melt, quench and vibrations of the glass with PET-MAD, 6 runs (108 atoms): 1,564 to 2,542 s each on 4 vCPUs (AMD EPYC).", "r²SCAN relaxation of the glass in the DFT code, 6 runs (108 atoms): 190 to 633 s each on 16 vCPUs (AMD EPYC, Intel Xeon).", "levels of the glass in the DFT code, once with HSE06 and twice with dielectric-dependent PBE0, 6 runs (108 atoms): 453 to 905 s each on 16 vCPUs (AMD EPYC, Intel Xeon).", "melt and quench of the insulator on the channel with PET-MAD, 10 runs (276 atoms): 727 to 1,948 s each on 16 vCPUs (AMD EPYC, Intel Xeon).", "r²SCAN relaxation of the stack in the DFT code, 10 runs (372 atoms): 219 to 561 s each on 16 vCPUs (AMD EPYC, Intel Xeon)."]}